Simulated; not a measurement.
{"formula": "Ti4C3As", "space_group": "P6_3/mmc", "property": "optical response and colour of a metal", "method": {"name": "r²SCAN", "program": "dft", "known_error": "In our tests on 21 metals, its reflectance near 633 nm missed the measured one by 4 percentage points in the median, but by 19 to 28 in copper, TiN and AuAl₂, and in an earlier test by 38 in VN."}, "notes": ["The spectrum is that of independent particles, without local fields or spin–orbit coupling. The free electrons' damping isn't calculated, but taken as 0.1 eV. The transitions between bands are smeared by 0.1 eV, and their lifetimes, which would smooth peaks and dips, are left out.", "A reflectance is a flat surface's at normal incidence, and the colour is that of its mirror reflection in daylight. They and ε are means over polarisations. The film is free-standing and has that mean ε, and the sunlight is AM1.5G. The sphere is far smaller than the wavelength, and a value for a range is a mean over photon energy.", "The lowest plasmon is taken as the first energy at which ε₁ rises through zero with an ε₂ under 2, or under 5 if that zero is sharp. The strongest peak of energy loss can lie far higher. Over 8 eV ε₁ often grazes zero, so the plasmon can be many eV wide, and another zero could have counted. Its energy hasn't been tested against measurement."], "structure": {"cell": {"a": 3.136, "c": 21.914}, "sites": [["Ti", "4e", 0, 0, 0.1633], ["Ti", "4f", "1/3", "2/3", 0.0545], ["C", "2a", 0, 0, 0], ["C", "4f", "1/3", "2/3", 0.6146], ["As", "2c", "1/3", "2/3", 0.25]], "relaxed_in": "r²SCAN", "starting_structure": "a calculated one from the Open Quantum Materials Database"}, "values": {"unscreened_plasma_energy_of_free_electrons_eV": 3.49, "least_unscreened_plasma_energy_over_polarisations_eV": 3.38, "polarisation_of_plasmon_and_onset": "none, as they are those of the mean ε", "lowest_plasmon_eV": 12.27, "interband_onset_eV": null, "reflectance_percent": {"450 nm": 47, "550 nm": 47, "633 nm": 49, "650 nm": 50}, "permittivity_at_633_nm": {"ε1": 2.8, "ε2": 18}, "interband_ε2": {"0.5 eV": 52, "0.75 eV": 43, "1 eV": 45, "1.25 eV": 29, "1.5 eV": 19, "2 eV": 17, "3 eV": 14, "5 eV": 11}, "colour_CIELAB": {"L*": 74, "a*": 0, "b*": 0, "C*": 0}, "sunlight_absorbed_by_an_opaque_piece_percent": 45, "daylight_through_a_10_nm_film_percent": 26, "width_of_hyperbolic_range_eV": 0.0, "absorption_of_a_small_sphere_in_water_um2_per_um3": {"400 to 700 nm": 14, "700 to 1350 nm": 5.8}, "mean_interband_ε2_from_800_to_2500_nm": 37}, "ground_state": {"method": "r²SCAN", "program": "dft", "energy_above_hull_meV_per_atom": 2, "magnetic_order": "none"}, "notes_on_the_results": {"notes": ["The free electrons' plasma energy is 3.49 eV (3.4 across c and 3.7 along c). The mean ε₁ first rises through zero at 0.66 eV, but with an ε₂ of 50 that is too damped to count as a plasmon. The lowest zero that is sharp, or has little loss, is the plasmon at 12.27 eV.", "The mean ε₂ of the transitions between bands is already over 1 at 0.3 eV, the lowest energy that is looked at, so no onset is given. A clear window, in which it stays under 1 just above the plasmon, is looked for only where the plasmon lies under 5 eV.", "At 633 nm, depending on the polarisation, it reflects 48% across c and 51% along c, a contrast of 2 points by the unrounded values.", "The absorption of a small sphere of it in water has no strong, clear peak between 0.5 and 5 eV, but rises to 42 μm² per μm³ by 5 eV. The sphere's plasmon needs ε₁ near −3.5 and a small ε₂.", "From 3.70 eV to 4.28 eV, ε₁ is negative for one polarisation and positive for another, and that is the widest of several such stretches. But to count as hyperbolic it has to be larger in size than ε₂ in both, and no such range is 0.05 eV wide. Within that stretch it comes nearest at 3.84 eV, where ε is −1.7 + 14i across c and 2.8 + 11i along c."]}, "run_times": {"this_property": ["r²SCAN single point with independent-particle optics (16 atoms, 392 k-points, 177 bands, k·p interpolation between the k-points): 2.1 min on 4 vCPUs (AMD EPYC)."]}}